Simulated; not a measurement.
{"formula": "BaPb2(CO3)2F2", "space_group": "R-3m", "property": "lattice thermal conductivity", "of": {"temperature_K": 600}, "method": {"name": "the phonons' Boltzmann equation with three-phonon, four-phonon and isotope scattering, and wave-like tunnelling between branches, on forces from r²SCAN+rVV10", "program": "The DFT code, phono3py 4.13 and FourPhonon 1.3, with our own scripts for the force constants", "known_error": "In our tests near 300 K, some in PBEsol, crystals that were too anharmonic for this method or had imaginary modes came out at 0.3 to 4 times the measured value."}, "notes": ["Wavevectors q are in the reciprocal axes of the conventional cell.", "The vibrations are calculated without spin–orbit coupling, which can shift them with such heavy atoms.", "The remaining notes are on the crystal's structure and ground state.", "The gap in r²SCAN+rVV10 is typically 20 to 30% too narrow, by our tests.", "With spin–orbit coupling a gap in r²SCAN+rVV10 is usually too narrow, so it needn't be nearer the real one than the gap without."], "caution": "Some of these results are doubtful; see the notes after them.", "structure": {"cell": {"a": 5.149, "c": 23.158}, "sites": [["Ba", "3a", 0, 0, 0], ["Pb", "6c", 0, 0, 0.2149], ["C", "6c", 0, 0, 0.4299], ["O", "18h", 0.1442, 0.8558, 0.5691], ["F", "6c", 0, 0, 0.3106]], "relaxed_in": "r²SCAN+rVV10", "starting_structure": "a measured one from the Crystallography Open Database"}, "values": {"conductivity_W_per_m_K": null}, "ground_state": {"method": "r²SCAN+rVV10", "program": "dft", "energy_above_hull_meV_per_atom": 0, "magnetic_order": "none"}, "notes_on_the_results": {"notes": ["The conductivity isn't settled, since at 600 K the calculated widths of its phonons are on average 23.1% of their frequencies, counting none as over 100%, and we trust this perturbation theory only up to 8%. Without four-phonon scattering, whose calculated rates are unsure once they are so high, the mean width would be 10.3%. The fitted force constants give no imaginary phonon.", "Much of the heat would pass by tunnelling between modes, which this method overestimates in a crystal of weakly bound layers, chains or molecules. The solution itself came to 0.75 W/(m K), as a mean over directions. That and the figures below may be far off, and count as no values. In our tests, crystals that were too anharmonic mostly came out at 0.4 to 0.9 times their measured conductivities, but CuI at 4 times. The force constants were fitted to the forces in 88 randomly displaced supercells, with Born charges found by perturbation theory with r²SCAN.", "By direction, the solution came to 0.86 W/(m K) in the plane of a and b, and 0.52 along c. The lowest isn't settled, since much of it is tunnelling between modes, which this method overestimates across weakly bound layers or chains.", "The heat capacity is 2.65 MJ/(m³ K). In displacements as large as classical thermal motion's, the cubic forces are 20% of the harmonic ones. The strongest bonds set that figure, which says little of a loosely held atom. Over all the modes, most of which carry little heat, the phonons' widths are on average 23.1% of their frequencies, and would be 10.3% without four-phonon scattering. Four-phonon collisions make 41% of the scattering of those that carry the heat.", "Half of the heat is carried by phonons below 37 cm⁻¹, and nine tenths below 694, in a spectrum that reaches 1507 and whose widest gap runs from 1088 to 1415. Half is carried by free paths of over 4.2 nm, in modes that hold 0.60% of the heat capacity. Half is carried by phonons that are faster than 1.8 km/s, and half by those that live longer than 2.1 ps. These medians follow whichever modes still carry the heat, so more scattering can raise them.", "By frequency, in steps of 100 cm⁻¹ from zero, the shares of the heat are 72, 7, 7, 3, 0, 0, 5 and 5%, with 1% above 800. By branch, counted from the lowest at each wavevector, the first 6 carry 18, 23, 21, 3, 2 and 2%, and the other 33 together 32%.", "These are the 8 modes with the largest shares of the heat on this mesh of 729 wavevectors, each with its number of equivalent wavevectors, its frequency, speed and lifetime, and their joint share: branch 3 at q = (1/9, 0, 0), ×6, 36 cm⁻¹, 4.0 km/s, 2.9 ps, 5.8%; branch 1 at q = (1/9, 0, 0), ×6, 16 cm⁻¹, 2.0 km/s, 9.6 ps, 4.9%; branch 3 at q = (0, 0, 1/3), ×2, 15 cm⁻¹, 3.0 km/s, 25 ps, 4.8%; branch 3 at q = (1/9, 0, 1/3), ×6, 37 cm⁻¹, 3.7 km/s, 2.8 ps, 3.7%; branch 2 at q = (1/9, 0, 1/3), ×6, 20 cm⁻¹, 2.1 km/s, 8.2 ps, 3.5%; branch 2 at q = (0, 0, 1/3), ×2, 9 cm⁻¹, 1.8 km/s, 45 ps, 3.0%; branch 1 at q = (0, 0, 1/3), ×2, 9 cm⁻¹, 1.8 km/s, 45 ps, 3.0%; branch 3 at q = (0, 1/9, 1/3), ×6, 39 cm⁻¹, 3.9 km/s, 1.6 ps, 2.3%. The modes nearest Γ also stand for the longer waves that the mesh misses, so their shares, and those of the lowest frequencies, depend on the mesh. The four-phonon rates are sampled at random, so the lifetime and share of a mode that is scattered mostly that way can be far off.", "It would be 45% higher without four-phonon scattering, 1% higher with one isotope of each element, and the same by relaxation times. Tunnelling between modes gives 56% of it, or 0.42 W/(m K), which is left out of the shares of the heat above. Our own correction for the longest sound waves, which phono3py's mesh samples poorly, gives 5% of the conductivity. In grains of 100 nm, whose walls scatter every phonon, it is 0.71 W/(m K), or 95% as much. That includes 0.42 W/(m K) of tunnelling, which was calculated again with the walls' scattering added to the modes' widths. Of the heat in those grains, tunnelling aside, half is carried below 38 cm⁻¹ and nine tenths below 695, and the lowest three branches carry 57%. Tunnelling isn't calculated again for the mean values without four-phonon scattering and with one isotope of each element, but is held at 0.42 W/(m K).", "By the fitted force constants, the lowest optical mode at Γ is 60 cm⁻¹, moving the atoms mostly perpendicular to c, with 88% of its kinetic energy on Pb; and the lowest mode of the waves that double the cell, at q = (0, 0, 3/2), is 34 cm⁻¹, moving the atoms mostly perpendicular to c, with 43% of its kinetic energy on Pb, 37% on Ba and 13% on O. Under 40 cm⁻¹ the fit can be off by tens of cm⁻¹, and can hide a weak instability. A mode can be low because its atoms are heavy, so these shares needn't show which atom is held most loosely.", "At 600 K its phonons are strongly damped. Heat then also shifts their frequencies, which is left out, and can change the value by a third or more. The widths and the four-phonon share may be too high, and the conductivity too low, since the crystal has stiff bonds, with phonons up to 1507 cm⁻¹, and where such bonds swing, as in a molecular ion, this method can overstate four-phonon scattering.", "A separate calculation of its harmonic spectrum, by frozen waves, found no imaginary mode at its own wavevectors."]}, "run_times": {"this_property": ["Drawing of randomly displaced supercells: 2 s on 4 vCPUs (AMD EPYC).", "r²SCAN+rVV10 single point, 12 runs (39 atoms): from 16 s (6 k-points) to 22 s (2×2×2 k-mesh) on 4 vCPUs (AMD EPYC), summing to 4.0 min.", "r²SCAN+rVV10 single point, 80 runs: from 7 s (52 atoms, 6 k-points) to 26 s (65 atoms, 6 k-points) on 16 vCPUs, summing to 14 min.", "r²SCAN DFPT permittivity and Born charges with their ground state (13 atoms, 49 k-points, further k-points of its own for the field's response): 9 s on 16 vCPUs (AMD EPYC).", "phono3py and FourPhonon, phonon Boltzmann transport with three-phonon scattering and randomly sampled four-phonon processes, after a fit of force constants to given forces (13 atoms, 729 three-phonon q-points): 4.3 min on 16 vCPUs (AMD EPYC).", "Together these used 5.2 vCPU-hours."]}}